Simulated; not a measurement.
{"formula": "AmPt6B2", "space_group": "P6/mmm", "property": "relaxed structure and formation energy", "method": {"name": "r²SCAN", "program": "dft", "known_error": "On compounds of Pa to Cm in our tests, with or without rVV10, it missed over 50 measured formation enthalpies by 0.07 to 0.08 eV per atom and 147 volumes by 2.2% on average."}, "notes": ["DFT took every step of the relaxation. No distortion of lower symmetry was looked for, except any that an order of spins or orbitals brings, so the crystal may be unstable against one.", "The values with spin–orbit coupling rest on a further run, with no atom moved and the spins started along c. All the others leave it out. With Pa to Cm we haven't tested the coupling's effect on the formation energy against measurement, and it can differ much between functionals and between programs.", "The hull is built from a list of measured and predicted phases of these elements, in the same method. Most of those were relaxed by a learned potential and then loosely by DFT, which in a few left the potential's cell as it was.", "In our tests the cohesive energies of 22 transition metals missed by 0.4 eV per atom on average, and a compound carries its elements' errors in proportion.", "In our tests the cohesive energies of Th to Cm missed by up to 1 eV per atom.", "The density takes Am's mass number as 243.", "The states at the Fermi level are averaged over about 0.1 eV.", "Our list of phases has no other structure of this formula, so none was compared.", "Nearly all the compounds of Am from which the hull is built are copies of like elements' compounds, so a missing competing phase is likelier than usual.", "A partly filled 5f shell has several states in r²SCAN, and a calculation can end in one that is up to 0.1 eV per atom above the lowest, with another gap and another ranking of the magnetic orders. In our tests, r²SCAN's volumes for metals with moments on americium ran from 4 to 15% too large. In our tests against measurement, r²SCAN bound trivalent americium too weakly, by about 0.8 eV for each Am atom, and tetravalent by 0.4. So it can make americium divalent where it really isn't.", "The moments on americium are the spins alone, without the orbital moment. In trivalent americium, the usual kind, the orbital moment cancels the spin, so americium may really have no moment.", "Americium has no stable isotope, so this crystal is radioactive.", "DFT can miss strong correlation in the 5f bands of americium, so the real states at the Fermi level may be quite different.", "r²SCAN can give a metal moments that are too large, or that the real one lacks, and can choose the wrong order."], "values": {"formation_energy_eV_per_atom": -0.636, "energy_above_hull_meV_per_atom": 0, "cohesive_energy_eV_per_atom": 6.05, "band_gap_eV": 0.0, "states_at_fermi_level_per_eV_per_atom": 0.57, "unenhanced_sommerfeld_coefficient_mJ_per_K2_per_mol_of_atoms": 1.34, "density_g_per_cm3": 15.92, "volume_Å3_per_atom": 16.63, "magnetic_order": "antiferromagnetic", "kind_of_order_is_decided_in_this_method": true, "net_moment_μB_per_formula_unit": 0.0, "formation_energy_with_spin_orbit_eV_per_atom": -0.621, "band_gap_with_spin_orbit_eV": 0.0, "states_at_fermi_level_with_spin_orbit_per_eV_per_atom": 0.67, "dimensions_of_bonding": 3, "is_polar": false, "nearest_neighbours_Å": {"Pt–B": 2.14, "Am–Pt": 3.11}, "neighbours": {"Am": "12 Pt at 3.11 Å", "Pt": "2 B at 2.14 Å (98° apart), 6 Pt (1 at 2.72 and 5 at 2.80 Å) and 2 Am at 3.11 Å", "B": "6 Pt at 2.14 Å [BPt₆ trigonal prism]"}, "lowest_mixture_of_other_formulas": [{"formula": "AmPt4B", "space_group": "P6/mmm", "share_of_atoms": 0.667, "formation_energy_eV_per_atom": -0.727, "structure_is_by_analogy": true}, {"formula": "Pt2B", "space_group": "Pnnm", "share_of_atoms": 0.333, "formation_energy_eV_per_atom": -0.285, "structure_is_by_analogy": true}], "energy_above_that_mixture_meV_per_atom": -57}, "structure": {"cell": {"a": 5.596, "c": 5.52}, "sites": [["Am", "1a", 0, 0, 0], ["Pt", "6i", 0.5, 0, 0.2464], ["B", "2d", "1/3", "2/3", 0.5]], "relaxed_in": "r²SCAN", "before_relaxation": {"source": "a guess, made by putting other elements into another crystal's structure, with its cell estimated from like compounds, by learned potentials and a fit to DFT's volumes", "space_group": "P6/mmm", "cell": {"a": 5.615, "c": 5.497}, "sites": [["Am", "1a", 0, 0, 0], ["Pt", "6i", 0.5, 0, 0.2461], ["B", "2d", "1/3", "2/3", 0.5]]}}, "notes_on_the_results": {"notes": ["The formation energy is relative to distorted double hcp Am (antiferromagnetic in r²SCAN, unlike the real metal), fcc Pt and α-rhombohedral B.", "The relaxed crystal is itself among the listed phases, one built by analogy with a form of SmPt₆B₂."]}, "run_times": {"relaxation_and_ground_state": ["r²SCAN single point, 7 runs (9 atoms, spin-polarised): from 11 s (80 k-points) to 47 s (900 k-points) on 4 vCPUs (AMD EPYC), summing to 3.2 min.", "r²SCAN single point, 5 runs (18 atoms, spin-polarised): from 15 s (196 k-points, light settings) to 1.8 min (450 k-points) on 16 vCPUs (AMD EPYC), summing to 3.3 min.", "r²SCAN single point (18 atoms, 294 k-points, spin-polarised): 4.0 min on 32 vCPUs (AMD EPYC).", "r²SCAN relaxation (9 atoms, 7×7×7 k-mesh, spin-polarised, 5 steps): 45 s on 16 vCPUs (AMD EPYC).", "r²SCAN relaxation (18 atoms, 294 k-points, spin-polarised, 4 steps): 6.7 min on 32 vCPUs (AMD EPYC).", "r²SCAN single point with band energies (18 atoms, 294 k-points, bands at 165 k-points, spin-polarised): 90 s on 16 vCPUs (AMD EPYC).", "r²SCAN single point with density of states (18 atoms, 64 k-points, 512-point k-mesh for the density of states, spin-polarised): 37 s on 16 vCPUs (AMD EPYC).", "r²SCAN+SOC single point with density of states (18 atoms, 64 k-points, 512-point k-mesh for the density of states): 5.7 min on 16 vCPUs (AMD EPYC).", "Together these used 9.1 vCPU-hours."]}}